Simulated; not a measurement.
{"formula": "AsSO5", "space_group": "P-1", "property": "orbital make-up of the electronic states", "method": {"name": "r²SCAN, with Löwdin's projections of the states", "program": "our DFT code", "known_error": "In our tests on 61 crystals, our DFT code and VASP agreed within 0.05 eV on a centre and 1 point on a share nine times in ten, but another choice of orbitals often changes a share by 10 to 60% of itself, and typically moves a centre by 0.1 eV, or by 0.3 for an early metal's d and 0.7 for a metal's p."}, "notes": ["Our DFT code projects the states on free atoms' orbitals, made orthogonal by Löwdin's method, and our own script averages over energy, so counts and shares are approximate.", "A shell's centre is the mean energy of the middle 80% of its filled states, over all its element's atoms, and its marks are the means around their 10% and 90% points. Its count includes its share of the bonds, so a formally empty shell has one too.", "Energies are from the valence-band top, and states are counted down to −12 eV, or −17 for As 4s. A shell may have gaps between its marks, so its centre is a mean and needn't be a level. Weight in a distant band can pull a mark far out, and the centre too.", "The shares of the highest filled and the lowest empty state are means over any states that are degenerate with them. Those within 0.3 eV can differ, since a flatter band nearby can outweigh that state.", "The rest of the states lies in shells that aren't named, such as most elements' outer s, or in no orbital, as between the atoms.", "The remaining notes are on the crystal's structure and ground state.", "The gap in r²SCAN is typically 20 to 30% too narrow, by our tests."], "caution": "Some of these results are doubtful; see the notes after them.", "structure": {"cell": {"a": 5.069, "b": 5.497, "c": 6.893, "alpha": 107.24, "beta": 105.12, "gamma": 99.22}, "sites": [["As", "1a", 0, 0, 0], ["As", "1b", 0, 0, 0.5], ["S", "2i", 0.342, 0.665, 0.2579], ["O", "2i", 0.0966, 0.942, 0.7317], ["O", "2i", 0.1154, 0.6791, 0.3611], ["O", "2i", 0.3164, 0.389, 0.1416], ["O", "2i", 0.3223, 0.8189, 0.1153], ["O", "2i", 0.3799, 0.227, 0.5622]], "relaxed_in": "r²SCAN", "starting_structure": "a calculated one from the Alexandria database"}, "values": {"filled_shells": {"As 4s": {"electrons_per_atom": 1.2, "centre_eV": -8.6, "lower_mark_eV": -12.8, "upper_mark_eV": -0.4}, "As 4p": {"electrons_per_atom": 1.3, "centre_eV": -6.99, "lower_mark_eV": -10.5, "upper_mark_eV": -2.8}, "S 3p": {"electrons_per_atom": 1.2, "centre_eV": -7.46, "lower_mark_eV": -9.3, "upper_mark_eV": -4.3}, "O 2p": {"electrons_per_atom": 4.8, "centre_eV": -3.95, "lower_mark_eV": -8.4, "upper_mark_eV": -1.6}}, "shares_within_0.3_eV_of_the_valence_band_top_percent": {"O 2p": 66, "As 4s": 25, "As 4p": 2, "S 3p": 1, "the rest": 7}, "shares_within_0.3_eV_of_the_conduction_band_bottom_percent": {"O 2p": 32, "As 4s": 31, "As 4p": 16, "S 3p": 5, "the rest": 16}, "shares_of_the_highest_filled_state_percent": {"O 2p": 65, "As 4s": 26, "As 4p": 2, "the rest": 7}, "shares_of_the_lowest_empty_state_percent": {"As 4s": 31, "O 2p": 31, "As 4p": 16, "S 3p": 6, "the rest": 16}}, "ground_state": {"method": "r²SCAN", "program": "our DFT code", "energy_above_hull_meV_per_atom": 99, "magnetic_order": "none"}, "notes_on_the_results": {"notes": ["What a shell has below the lowest energy that is counted, as in the 2s bands of N, O and F, is left out, so its count can be short. That limit may run through a band here, so the marks and centres of As 4p may depend on it."]}, "run_times": {"this_property": ["Our DFT code, r²SCAN single point with density of states (14 atoms, 120 k-points, 1,188-point k-mesh for the density of states): 32 s on 16 vCPUs (AMD EPYC)."]}}